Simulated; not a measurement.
{"formula": "Sr2PtAl", "space_group": "R3m", "property": "plasma frequency and Fermi velocity", "method": {"name": "r²SCAN+rVV10", "program": "The DFT code and BoltzTraP2 26.3.1", "known_error": "In our tests on 28 metals, its plasma frequencies missed the measured ones by 13% in the median and were mostly too high, most of all in the magnets Fe and FeSn, at 1.7 and 2.6 times the measured."}, "notes": ["BoltzTraP2 interpolated the bands from 438 irreducible k-points. The sums over the Fermi surface are at 300 K, without spin–orbit coupling. The plasma frequency is Drude's, unscreened. All electrons are taken to have one mean free path λ, which isn't calculated. Correlations that make electrons heavier are left out."], "structure": {"cell": {"a": 4.325, "c": 24.858}, "sites": [["Sr", "3a", 0, 0, 0], ["Sr", "3a", 0, 0, 0.1745], ["Pt", "3a", 0, 0, 0.4205], ["Al", "3a", 0, 0, 0.754]], "relaxed_in": "r²SCAN+rVV10", "starting_structure": "a calculated one from the Alexandria database"}, "values": {"plasma_frequency_eV": 4.1, "rms_fermi_velocity_1e5_m_per_s": 5.3, "resistivity_times_mean_free_path_1e-16_ohm_m2": 16.7, "lowest_plasma_frequency_eV": 3.05, "highest_plasma_frequency_eV": 4.53, "resistivity_times_mean_free_path_along_best_axis_1e-16_ohm_m2": 14.3, "resistivity_times_mean_free_path_along_worst_axis_1e-16_ohm_m2": 25.1}, "ground_state": {"method": "r²SCAN+rVV10", "program": "dft", "energy_above_hull_meV_per_atom": 28, "magnetic_order": "none"}, "notes_on_the_results": {"notes": ["The plasma frequency is 4.53 eV in the ab plane and 3.05 along c, with a root mean square of 4.10. On their own k-mesh, these sums have 0.77 states per eV and atom at the Fermi level.", "The resistivity times λ is 14.3 × 10⁻¹⁶ Ω m² in the ab plane and 25.1 along c, with a harmonic mean of 16.7."]}, "run_times": {"this_property": ["r²SCAN+rVV10 single point with band energies, 2 runs (4 atoms, 392 k-points): 14 s (bands at 66 k-points) and 20 s (bands at 169 k-points) on 4 vCPUs (AMD EPYC).", "r²SCAN+rVV10 single point with band energies, 3 runs (4 atoms, 392 k-points): from 9 s (bands at 438 k-points) to 14 s (bands at 320 k-points) on 16 vCPUs (AMD EPYC), summing to 35 s.", "BoltzTraP2, band interpolation and Boltzmann transport, 3 runs (4 atoms, 4 bands): from 5 s (169 irreducible k-points) to 6 s (66 irreducible k-points) on 4 vCPUs (AMD EPYC), summing to 16 s.", "Together these used 13 vCPU-minutes."]}}